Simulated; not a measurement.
{"material": "amorphous Ge₂₁In₂₀P₁₂Se₄₇", "nominal_atomic_percent": {"Ge": 21.0, "In": 20.0, "P": 12.0, "Se": 47.0}, "how_its_cells_were_made": "A learned potential (a NEP) cooled 6 melts of about 100 atoms (starting temperature 1200 K) at 0.7 K/ps, under 0.3 GPa, and another, PET-MAD, annealed them. VASP, in r²SCAN+rVV10 without spin, then relaxed each glass's atoms and volume at 0 K. The melts were cooled under a load, which was chosen to bring six trial glasses near their measured densities. So fast a quench leaves more disorder than a real glass has, and the composition may really crystallise or unmix.", "cell": "Number 2 of 6. One cell's values scatter about the glass's.", "atoms_in_the_cell": {"Ge": 21, "In": 20, "P": 12, "Se": 47}, "structure": {"method": "A learned potential's quench, last relaxed in r²SCAN+rVV10 by our DFT code.", "cubic_cell_side_angstrom": 13.841, "positions_angstrom": {"Ge": [[10.01, 10.1, 0.26], [5.03, 6.92, 7.45], [3.35, 6.62, 2.02], [13.35, 7.3, 2.86], [13.81, 10.03, 11.39], [4.64, 9.65, 8.09], [0.4, 2.91, 3.4], [1.57, 1.5, 7.63], [1.2, 12.22, 11.91], [3.71, 6.49, 4.47], [11.97, 2.96, 9.13], [5.89, 12.7, 9.65], [0.42, 6.65, 5.13], [0.76, 9.69, 2.55], [7.29, 5.32, 0.26], [12.09, 2.53, 12.75], [3.88, 12.61, 1.47], [8.41, 5.03, 7.49], [4.77, 10.48, 12.26], [5.44, 5.21, 10.89], [4.96, 5.1, 0.92]], "In": [[8.5, 11.26, 6.76], [0.52, 6.97, 8.74], [11.73, 9.86, 7.95], [0.8, 12.97, 3.83], [12.1, 13.65, 6.77], [0.48, 0.32, 13.64], [4.78, 12.88, 5.88], [2.96, 12.68, 9.85], [7.43, 4.61, 4.01], [5.25, 2.49, 8.16], [1.39, 5.3, 12.4], [6.26, 1.43, 1.21], [10.67, 3.32, 5.2], [10.27, 3.95, 1.67], [8.93, 3.86, 11.19], [7.58, 12.4, 3.4], [11.12, 10.98, 4.19], [6.7, 12.26, 13.1], [9.42, 11.15, 10.92], [11.85, 8.24, 11.61]], "P": [[3.07, 7.97, 11.35], [3.59, 9.86, 10.32], [4.72, 8.18, 12.92], [1.21, 4.32, 5.36], [2.07, 4.84, 8.64], [3.39, 4.28, 5.28], [3.9, 8.68, 1.03], [1.99, 9.56, 0.4], [2.83, 11.4, 13.42], [1.26, 8.35, 12.56], [3.87, 4.64, 7.41], [0.65, 3.72, 7.41]], "Se": [[9.23, 10.11, 2.5], [12.63, 6.9, 6.81], [11.28, 8.11, 0.26], [2.54, 10.97, 3.6], [10.62, 1.72, 11.01], [10.07, 8.78, 9.84], [7.97, 9.8, 12.92], [0.44, 9.65, 8.97], [0.49, 2.5, 12.02], [2.12, 0.52, 1.86], [13.78, 0.21, 8.74], [4.18, 4.03, 12.86], [7.61, 6.21, 11.93], [2.35, 7.95, 5.76], [9.54, 5.73, 5.53], [10.02, 9.23, 6.02], [12.99, 11.45, 2.12], [6.88, 10.57, 8.94], [8.2, 13.46, 1.08], [6.46, 0.14, 7.65], [3.09, 1.55, 9.5], [12.26, 4.52, 3.47], [8.03, 3.07, 13.71], [11.31, 4.72, 13.26], [12.0, 1.16, 0.8], [2.58, 0.85, 5.59], [10.22, 4.97, 9.11], [12.91, 6.03, 10.69], [6.36, 10.79, 5.13], [3.1, 11.57, 7.42], [6.49, 2.98, 10.43], [5.26, 3.47, 2.63], [12.88, 1.04, 4.44], [7.16, 3.31, 6.4], [4.71, 0.33, 13.28], [5.95, 6.96, 5.07], [9.03, 2.42, 3.36], [7.18, 6.7, 8.57], [1.15, 5.78, 1.68], [8.6, 6.15, 2.05], [5.69, 0.39, 3.8], [13.18, 11.39, 5.86], [7.82, 13.37, 10.99], [9.61, 13.04, 5.01], [11.03, 11.85, 12.88], [10.48, 12.18, 8.56], [10.52, 1.89, 7.35]]}}, "density": {"method": "The volume that VASP's r²SCAN+rVV10 gave after the learned potential's quench.", "known_error": "It was about 4% under the measured density in 32 chalcogenide glasses and films.", "g_per_cm3": 4.95}, "thermal_conductivity": {"method": "Calculated by the harmonic theory of Allen and Feldman, in r²SCAN+rVV10 without spin, by our plane-wave PAW DFT code. That relaxed the cell's atoms again at its volume, to 0.003 eV/Å, and found its force constants by perturbation theory, at 300 eV and Γ. They were interpolated to 4×4×4 wavevectors, with the long-ranged forces of the Born charges. A mode's diffusivity sums its couplings to the others by the heat flux, and we gave that sum's delta function a Gaussian's standard deviation of 0.46 meV, which is four spacings of the lower half of the modes. The modes have Bose–Einstein statistics, and the structure is frozen at every temperature. Anharmonicity, the long free paths of sound waves, any electrons' heat and a film's interfaces are left out.", "known_error": "It usually reads low, and it failed its check on changes. For about 35 chalcogenide glasses and films at room temperature, it gave a median of about 0.75 of the measured value, and 0.6 to 1.15 for eight in ten. Most bulk selenides read about 0.7, as did Ge₂Sb₂Te₅, the best-measured film, while one laboratory's films and two Te-rich glasses mostly read high. It followed the changes among bulk Ge–Ga–Se glasses, but among like tellurides it did worse than assuming none. Other temperatures are unchecked, and many such glasses soften or crystallise below 600 K.", "at_300_k_w_per_m_k": 0.217, "along_x_y_and_z_at_300_k_w_per_m_k": [0.209, 0.186, 0.256], "by_temperature_w_per_m_k": {"100 K": 0.189, "150 K": 0.205, "200 K": 0.212, "250 K": 0.215, "300 K": 0.217, "400 K": 0.219, "500 K": 0.22, "600 K": 0.221}}, "dielectric_response": {"method": "Perturbation theory in r²SCAN+rVV10 by our DFT code, on one shifted k-point, with the ions' part from the harmonic modes at Γ. One soft mode can dominate that part in a cell.", "known_error": "These weren't checked against measurements, and defect levels in a quenched cell's gap can inflate them. In 99 chalcogenide cells the electronic constant was a median 6% above that of a method in VASP, and the static one 9%. In this cell, the program warned that the k-points may be too few for this response.", "electronic_dielectric_constant": 10.3, "static_dielectric_constant": 22.7, "mean_born_charges_e": {"Ge": 1.85, "In": 3.29, "P": -0.62, "Se": -2.07}}, "run_times": ["r²SCAN+rVV10 relaxation, perturbation theory with a field and Allen–Feldman sums in our DFT code (100 atoms): 942 s on 16 vCPUs (AMD EPYC)."]}